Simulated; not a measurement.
{"formula": "KNaLaTaO5", "space_group": "P4/nmm", "property": "effective masses", "method": {"name": "r²SCAN without spin–orbit coupling or phonons, as the bare bands' conductivity masses, averaged over each edge's carriers at 300 K", "program": "The DFT code and BoltzTraP2 26.3.1", "known_error": "In our tests against HSE06 with spin–orbit coupling, r²SCAN's mean masses were 8% off for the electrons of 12 semiconductors and 13% off for the holes of nine, which were mostly too light."}, "notes": ["A carrier's mass is the harmonic mean over directions.", "The distance to the next band is the least at one k-point, among the states within 0.1 eV of the edge.", "Values are capped at 50 mₑ. A heavier mass is only rough, and the interpolation's noise can make it far too light.", "The remaining notes are on the crystal's structure and ground state.", "In a wide-gap oxide of Ti, V, Nb, Ta, Mo or W, the gap in r²SCAN is typically 0 to 15% below the measured edge of absorption, by our tests."], "values": {"electron_mass_mₑ": 1.0, "electron_masses_by_direction_mₑ": {"in the ab plane": 0.85, "along c": 1.6}, "electron_density_of_states_mass_mₑ": 1.1, "effective_density_of_conduction_states_at_300_K_per_cm3": 2.7e+19, "conduction_bottom_at": "Z", "distance_to_the_next_conduction_band_eV": 0.74, "hole_mass_mₑ": 2.5, "hole_masses_by_direction_mₑ": {"in the ab plane": 1.7, "along c": "over 50"}, "hole_density_of_states_mass_mₑ": 11, "effective_density_of_valence_states_at_300_K_per_cm3": 8.8e+20, "valence_top_at": "R", "distance_to_the_next_valence_band_eV": 0.0}, "structure": {"origin_choice": 2, "cell": {"a": 5.801, "c": 8.272}, "sites": [["K", "2a", 0.75, 0.25, 0], ["Na", "2c", 0.25, 0.25, 0.2408], ["La", "2b", 0.75, 0.25, 0.5], ["Ta", "2c", 0.25, 0.25, 0.7463], ["O", "2c", 0.25, 0.25, 0.9684], ["O", "8j", 0.0218, 0.0218, 0.6763]], "relaxed_in": "r²SCAN", "starting_structure": "a calculated one from the Materials Project"}, "ground_state": {"method": "r²SCAN", "program": "dft", "energy_above_hull_meV_per_atom": 0, "magnetic_order": "none"}, "notes_on_the_results": {"notes": ["Holes, whose edge lies at R: 1.68 mₑ in the ab plane and 2400 along c, with a harmonic mean of 2.52. Their density-of-states mass, with all bands and valleys, is 10.7 mₑ. Two bands meet at the edge."]}, "run_times": {"this_property": ["r²SCAN single point with band energies, 2 runs (18 atoms, 36 k-points): 12 s (bands at 1 k-point) and 13 s (bands at 30 k-points) on 4 vCPUs.", "r²SCAN single point with band energies, 4 runs (18 atoms, 36 k-points): from 15 s (bands at 211 k-points) to 21 s (bands at 320 k-points) on 16 vCPUs (AMD EPYC), summing to 70 s.", "BoltzTraP2, band interpolation and Boltzmann transport (18 atoms, 9 bands, 443 irreducible k-points): 5 s on 4 vCPUs (Intel Xeon).", "Together these used 21 vCPU-minutes."]}}